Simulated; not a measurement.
{"formula": "La2AgC", "space_group": "Cmcm", "property": "plasma frequency and Fermi velocity", "method": {"name": "r²SCAN", "program": "The DFT code and BoltzTraP2 26.3.1", "known_error": "In our tests on 28 metals, its plasma frequencies missed the measured ones by 13% in the median and were mostly too high, most of all in the magnets Fe and FeSn, at 1.7 and 2.6 times the measured."}, "notes": ["BoltzTraP2 interpolated the bands from 1277 irreducible k-points. The sums over the Fermi surface are at 300 K, without spin–orbit coupling. The plasma frequency is Drude's, unscreened. All electrons are taken to have one mean free path λ, which isn't calculated. Correlations that make electrons heavier are left out."], "structure": {"cell": {"a": 3.688, "b": 19.12, "c": 5.478}, "sites": [["La", "4c", 0, 0.1, 0.25], ["La", "4c", 0, 0.2915, 0.25], ["Ag", "4c", 0, 0.462, 0.25], ["C", "4c", 0, 0.6943, 0.25]], "relaxed_in": "r²SCAN", "starting_structure": "a calculated one from the Open Quantum Materials Database"}, "values": {"plasma_frequency_eV": 3.09, "rms_fermi_velocity_1e5_m_per_s": 3.99, "resistivity_times_mean_free_path_1e-16_ohm_m2": 21.5, "lowest_plasma_frequency_eV": 1.84, "highest_plasma_frequency_eV": 3.77, "resistivity_times_mean_free_path_along_best_axis_1e-16_ohm_m2": 14.9, "resistivity_times_mean_free_path_along_worst_axis_1e-16_ohm_m2": 55.1}, "ground_state": {"method": "r²SCAN", "program": "dft", "energy_above_hull_meV_per_atom": 45, "magnetic_order": "none"}, "notes_on_the_results": {"notes": ["The plasma frequency is 3.77 eV along c, 3.32 along a and 1.84 along b, with a root mean square of 3.09. On their own k-mesh, these sums have 0.55 states per eV and atom at the Fermi level.", "The resistivity times λ is 14.9 × 10⁻¹⁶ Ω m² along c, 18.6 along a and 55.1 along b, with a harmonic mean of 21.5."]}, "run_times": {"this_property": ["r²SCAN single point with band energies (8 atoms, 288 k-points, bands at 81 k-points): 26 s on 4 vCPUs (AMD EPYC).", "r²SCAN single point with band energies, 6 runs (8 atoms, 288 k-points): from 12 s (bands at 190 k-points) to 32 s (bands at 1,277 k-points) on 16 vCPUs (AMD EPYC), summing to 1.8 min.", "BoltzTraP2, band interpolation and Boltzmann transport, 4 runs (8 atoms, 5 bands): from 2 s (81 irreducible k-points) to 8 s (1,277 irreducible k-points) on 4 vCPUs (Intel Xeon), summing to 15 s.", "Together these used 31 vCPU-minutes."]}}